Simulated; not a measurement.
{"formula": "CoSb3(PO4)6", "space_group": "P1", "property": "electric field gradients and quadrupole couplings", "method": {"name": "r²SCAN+U (U = 2.3 eV on Co)", "program": "dft", "known_error": "In our tests on 74 crystals, none a known magnet or with a U, 83 quadrupole couplings lay typically 10% from the measured ones, but small ones can be far off, and in four salts with nearly degenerate d orbitals Fe's Mössbauer splittings were mostly 1.6 to 3 times too large."}, "notes": ["The gradients are for atoms at rest. Vzz is the tensor's principal value of largest size. A coupling is the size of eQVzz/h, for the isotope's tabulated quadrupole moment Q (Stone, IAEA, INDC(NDS)-0833, 2021). A site's number counts its element's sites in the structure's order.", "Spin–orbit coupling is left out, which can move the gradients at and beside Sb. In our tests it moved some heavy elements' by next to nothing, and Bi's in Bi₂Se₃ by over half.", "The gradients are those of the magnetic state, whose order, uneven filling of the orbitals or slight distortion can give a site a gradient or an asymmetry that the structure's symmetry forbids. Where it makes a site's atoms differ, the largest is given. An NQR line leaves out the hyperfine field of that order, which would split it.", "The remaining notes are on the crystal's structure and ground state.", "In our tests on oxides, the gap in r²SCAN with a U missed measured ones by 0.5 eV on average, and was about as often too wide as too narrow.", "r²SCAN+U can choose the wrong magnetic order, or give one to a crystal that really has none.", "With a U, an order of the d orbitals can distort a crystal far more than it really does."], "caution": "Some of these results are doubtful; see the notes after them.", "structure": {"cell": {"a": 8.265, "b": 8.278, "c": 8.822, "alpha": 62.26, "beta": 62.41, "gamma": 60.1}, "sites": [["Co", "1a", 0, 0, 0], ["Sb", "1a", 0.2821, 0.2871, 0.1467], ["Sb", "1a", 0.4911, 0.4931, 0.5239], ["Sb", "1a", 0.7901, 0.7913, 0.6279], ["P", "1a", 0.1003, 0.3912, 0.8227], ["P", "1a", 0.1744, 0.8962, 0.3225], ["P", "1a", 0.39, 0.6865, 0.8244], ["P", "1a", 0.6044, 0.1767, 0.3237], ["P", "1a", 0.6834, 0.1034, 0.8255], ["P", "1a", 0.8945, 0.6049, 0.3224], ["O", "1a", 0.014, 0.2609, 0.8416], ["O", "1a", 0.0294, 0.3946, 0.3133], ["O", "1a", 0.1266, 0.3526, 0.0006], ["O", "1a", 0.1456, 0.9428, 0.1495], ["O", "1a", 0.2594, 0.885, 0.8424], ["O", "1a", 0.2615, 0.0317, 0.3073], ["O", "1a", 0.3027, 0.3602, 0.6757], ["O", "1a", 0.3185, 0.6826, 0.3728], ["O", "1a", 0.3521, 0.5205, 0.0003], ["O", "1a", 0.36, 0.6647, 0.6743], ["O", "1a", 0.3951, 0.2624, 0.3115], ["O", "1a", 0.5176, 0.1308, 0.0005], ["O", "1a", 0.6089, 0.6504, 0.7783], ["O", "1a", 0.6135, 0.982, 0.481], ["O", "1a", 0.6231, 0.3218, 0.374], ["O", "1a", 0.6531, 0.9644, 0.7778], ["O", "1a", 0.6638, 0.3028, 0.6756], ["O", "1a", 0.6802, 0.6245, 0.3726], ["O", "1a", 0.7565, 0.1493, 0.1517], ["O", "1a", 0.8808, 0.0187, 0.8486], ["O", "1a", 0.923, 0.6176, 0.4785], ["O", "1a", 0.9442, 0.7533, 0.1486], ["O", "1a", 0.967, 0.6109, 0.7743], ["O", "1a", 0.979, 0.9266, 0.4774]], "relaxed_in": "r²SCAN+U (U = 2.3 eV on Co)", "starting_structure": "a calculated one from the Alexandria database"}, "values": {"sites": {"Co": {"Vzz_1e21_V_per_m2": 21.3, "asymmetry": 0.04, "isotope": "59Co", "quadrupole_coupling_size_MHz": 216, "highest_NQR_line_MHz": 46.3}, "Sb1": {"Vzz_1e21_V_per_m2": -2.39, "asymmetry": 0.82, "Vzz_axis": "at 35° to its shortest bond (to O)", "isotope": "121Sb", "quadrupole_coupling_size_MHz": 31.4, "highest_NQR_line_MHz": 8.55}, "Sb2": {"Vzz_1e21_V_per_m2": 1.64, "asymmetry": 0.23, "Vzz_axis": "towards a neighbouring O", "isotope": "121Sb", "quadrupole_coupling_size_MHz": 21.5, "highest_NQR_line_MHz": 6.38}, "Sb3": {"Vzz_1e21_V_per_m2": -1.08, "asymmetry": 0.39, "Vzz_axis": "towards a neighbouring O", "isotope": "121Sb", "quadrupole_coupling_size_MHz": 14.2, "highest_NQR_line_MHz": 4.13}, "P1": {"Vzz_1e21_V_per_m2": -4.24, "asymmetry": 0.13}, "P2": {"Vzz_1e21_V_per_m2": -2.44, "asymmetry": 0.47}, "P3": {"Vzz_1e21_V_per_m2": -4.12, "asymmetry": 0.15}, "P4": {"Vzz_1e21_V_per_m2": -3.29, "asymmetry": 0.3}, "P5": {"Vzz_1e21_V_per_m2": -3.22, "asymmetry": 0.18}, "P6": {"Vzz_1e21_V_per_m2": -3.4, "asymmetry": 0.34}, "O1": {"Vzz_1e21_V_per_m2": 9.42, "asymmetry": 0.49, "isotope": "17O", "quadrupole_coupling_size_MHz": 5.83, "highest_NQR_line_MHz": 1.68}, "O2": {"Vzz_1e21_V_per_m2": 12.9, "asymmetry": 0.53, "isotope": "17O", "quadrupole_coupling_size_MHz": 7.98, "highest_NQR_line_MHz": 2.28}, "O3": {"Vzz_1e21_V_per_m2": 14.4, "asymmetry": 0.14, "isotope": "17O", "quadrupole_coupling_size_MHz": 8.93, "highest_NQR_line_MHz": 2.67}, "O4": {"Vzz_1e21_V_per_m2": 10.4, "asymmetry": 0.14, "isotope": "17O", "quadrupole_coupling_size_MHz": 6.45, "highest_NQR_line_MHz": 1.93}, "O5": {"Vzz_1e21_V_per_m2": 9.24, "asymmetry": 0.28, "isotope": "17O", "quadrupole_coupling_size_MHz": 5.72, "highest_NQR_line_MHz": 1.69}, "O6": {"Vzz_1e21_V_per_m2": 13.0, "asymmetry": 0.49, "isotope": "17O", "quadrupole_coupling_size_MHz": 8.02, "highest_NQR_line_MHz": 2.31}, "O7": {"Vzz_1e21_V_per_m2": 13.0, "asymmetry": 0.32, "isotope": "17O", "quadrupole_coupling_size_MHz": 8.03, "highest_NQR_line_MHz": 2.36}, "O8": {"Vzz_1e21_V_per_m2": 13.9, "asymmetry": 0.26, "isotope": "17O", "quadrupole_coupling_size_MHz": 8.63, "highest_NQR_line_MHz": 2.55}, "O9": {"Vzz_1e21_V_per_m2": 14.5, "asymmetry": 0.14, "isotope": "17O", "quadrupole_coupling_size_MHz": 8.97, "highest_NQR_line_MHz": 2.68}, "O10": {"Vzz_1e21_V_per_m2": 13.0, "asymmetry": 0.34, "isotope": "17O", "quadrupole_coupling_size_MHz": 8.02, "highest_NQR_line_MHz": 2.36}, "O11": {"Vzz_1e21_V_per_m2": 12.9, "asymmetry": 0.51, "isotope": "17O", "quadrupole_coupling_size_MHz": 8.02, "highest_NQR_line_MHz": 2.3}, "O12": {"Vzz_1e21_V_per_m2": 14.3, "asymmetry": 0.13, "isotope": "17O", "quadrupole_coupling_size_MHz": 8.86, "highest_NQR_line_MHz": 2.65}, "O13": {"Vzz_1e21_V_per_m2": 13.6, "asymmetry": 0.33, "isotope": "17O", "quadrupole_coupling_size_MHz": 8.43, "highest_NQR_line_MHz": 2.48}, "O14": {"Vzz_1e21_V_per_m2": 12.8, "asymmetry": 0.43, "isotope": "17O", "quadrupole_coupling_size_MHz": 7.95, "highest_NQR_line_MHz": 2.31}, "O15": {"Vzz_1e21_V_per_m2": 14.0, "asymmetry": 0.26, "isotope": "17O", "quadrupole_coupling_size_MHz": 8.67, "highest_NQR_line_MHz": 2.57}, "O16": {"Vzz_1e21_V_per_m2": 13.7, "asymmetry": 0.3, "isotope": "17O", "quadrupole_coupling_size_MHz": 8.46, "highest_NQR_line_MHz": 2.49}, "O17": {"Vzz_1e21_V_per_m2": 12.8, "asymmetry": 0.33, "isotope": "17O", "quadrupole_coupling_size_MHz": 7.92, "highest_NQR_line_MHz": 2.33}, "O18": {"Vzz_1e21_V_per_m2": 14.0, "asymmetry": 0.27, "isotope": "17O", "quadrupole_coupling_size_MHz": 8.67, "highest_NQR_line_MHz": 2.57}, "O19": {"Vzz_1e21_V_per_m2": 9.98, "asymmetry": 0.2, "isotope": "17O", "quadrupole_coupling_size_MHz": 6.18, "highest_NQR_line_MHz": 1.84}, "O20": {"Vzz_1e21_V_per_m2": 9.72, "asymmetry": 0.41, "isotope": "17O", "quadrupole_coupling_size_MHz": 6.01, "highest_NQR_line_MHz": 1.75}, "O21": {"Vzz_1e21_V_per_m2": 12.9, "asymmetry": 0.4, "isotope": "17O", "quadrupole_coupling_size_MHz": 7.97, "highest_NQR_line_MHz": 2.32}, "O22": {"Vzz_1e21_V_per_m2": 9.99, "asymmetry": 0.06, "isotope": "17O", "quadrupole_coupling_size_MHz": 6.18, "highest_NQR_line_MHz": 1.85}, "O23": {"Vzz_1e21_V_per_m2": 13.6, "asymmetry": 0.34, "isotope": "17O", "quadrupole_coupling_size_MHz": 8.4, "highest_NQR_line_MHz": 2.47}, "O24": {"Vzz_1e21_V_per_m2": 12.7, "asymmetry": 0.41, "isotope": "17O", "quadrupole_coupling_size_MHz": 7.87, "highest_NQR_line_MHz": 2.29}}}, "ground_state": {"method": "r²SCAN+U", "program": "dft", "energy_above_hull_meV_per_atom": 0, "magnetic_order": "ferromagnetic", "kind_of_order_is_decided_in_this_method": false}, "notes_on_the_results": {"notes": ["By Löwdin's projections, Sb1's p orbital along the axis of Vzz holds 0.55 electrons, and the two across it 0.55 each on average; Sb2's p orbital along the axis of Vzz holds 0.55 electrons, and the two across it 0.55 each on average; Sb3's p orbital along the axis of Vzz holds 0.55 electrons, and the two across it 0.55 each on average. These counts move charge from anions to cations, so they compare only between sites with like neighbours, and to about 0.03 electron. In our tests an imbalance of under 0.2 electron followed the gradient poorly.", "Where the asymmetry is near 1, Vzz's sign and axis say little.", "The remaining notes are on the crystal's structure and ground state.", "The crystal's structure is within 0.1 Å of space group R3.", "The crystal's relaxation began in space group R3 with 34 atoms in the primitive cell, and didn't keep that symmetry.", "The magnetic order is undecided, since the lowest states are too close to rank with confidence. The spins lie 8.3 Å or more apart and hardly couple, so they would be paramagnetic at all but the lowest temperatures.", "The electrons with a U may settle in several states, and this is the lowest that a search found in this cell."]}, "run_times": {"this_property": ["r²SCAN+U single point with electric field gradients (34 atoms, 108 k-points, spin-polarised): 2.8 min on 16 vCPUs (Intel Xeon).", "r²SCAN+U single point (34 atoms, 108 k-points, spin-polarised): 2.6 min on 16 vCPUs (AMD EPYC).", "Together these used 86 vCPU-minutes."]}}